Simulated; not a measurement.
{"formula": "Se", "space_group": "P3_121", "property": "point defect", "of": {"defect": "Sb on Se's site"}, "method": {"name": "HSE06 supercell at one k-point, with the atoms held where r²SCAN+rVV10 left them after a search in PBEsol, and corrected for its size", "program": "VASP 6.6.1, with our DFT code for the band gap and the permittivities, and pydefect 0.10.1 for the correction", "known_error": "Only two deep acceptors' levels were checked, which were 0.06 and 0.13 eV deeper than measured."}, "notes": ["Charges from +1 to −1 were calculated, in a supercell of 54 atoms whose images lie 12.5 Å apart. There, at one mean-value k-point, away from Γ, VASP relaxed seven defect structures with PBEsol, and then, with r²SCAN+rVV10, the best at each charge that the defect held. A relaxation stops, often at its first step in the second functional, once it is predicted to gain under 4 meV more in the first or 8 meV in the second, and that gain is counted. One that runs out of steps may have up to 50 meV left. The size correction (after Kumagai and Oba) uses a static permittivity of 9.9 to 15.6 by axis.", "Only the nearest neighbours are listed, so longer bonds may be left out."], "caution": "The crystal's structure or ground state is in some doubt; see the notes after the results.", "structure": {"cell": {"a": 4.299, "c": 5.036}, "sites": [["Se", "3a", 0.2282, 0, "1/3"]], "relaxed_in": "r²SCAN+rVV10", "starting_structure": "a measured one from the Crystallography Open Database"}, "values": {"host_band_gap_eV": 1.57, "stable_charges": [0, -1], "transition_levels": [{"charges": "0/-1", "above_valence_band_eV": 0.81, "below_conduction_band_eV": 0.76}]}, "ground_state": {"method": "r²SCAN+rVV10", "program": "our DFT code", "energy_above_hull_meV_per_atom": 0, "magnetic_order": "none"}, "notes_on_the_results": {"notes": ["VASP then ran HSE06 on three of the defect's structures and on the perfect cell, with the atoms held. Those are the states that were stable in r²SCAN or might become so, and the hybrid hasn't tested any other charge. The valence-band top is the perfect cell's highest level, moved by r²SCAN's step from its k-point to the true top, and the gap of 1.6 eV is HSE06's by our DFT code.", "As the Fermi level rises through the gap, the defect's charge goes from 0 to −1. (0/−1) lies 0.81 eV above the valence-band top and 0.76 eV below the conduction-band bottom. No positive state was found to be stable in the gap (though the crossing (+1/0) lies only 0.08 eV inside the valence band).", "Counting from the valence-band top, the study from r²SCAN+rVV10's energies, in the same gap, has (+1/0) at 0.17 eV; (0/−1) at 0.46 eV. Not all of that study's levels are settled.", "At a charge of −1, it has 4 Se at 2.63 to 2.97 Å, where Se had 2 Se at 2.39 Å. At a charge of 0, with one unpaired electron and 50% of the atoms' spin on one Se, it has 4 Se at 2.63 to 3.11 Å, where Se had 2 Se at 2.39 Å, and one Se atom has moved 0.7 Å towards the defect's site.", "The remaining notes are on the crystal's structure and ground state.", "At its size, the gap in r²SCAN+rVV10 is typically 20 to 40% too narrow, by our tests, and can be under half the real one."]}, "run_times": {"this_property": ["Our DFT code, r²SCAN single point, 2 runs (3 atoms): 6 s (135 k-points) and 7 s (486 k-points) on 4 vCPUs (AMD EPYC).", "Our DFT code, r²SCAN single point with band energies, 6 runs (3 atoms): from 5 s (135 k-points, bands at 32 k-points) to 8 s (135 k-points, bands at 106 k-points) on 4 vCPUs (AMD EPYC), summing to 39 s.", "Our DFT code, HSE06 single point with band energies (3 atoms, 243 k-points, bands at 5 k-points): 43 s on 16 vCPUs (AMD EPYC).", "Our DFT code, r²SCAN DFPT Γ-point phonons, permittivity and Born charges with their ground state (3 atoms, 288 k-points, 12×12×12 k-mesh for the density and further k-points of its own for the field's response): 79 s on 4 vCPUs (AMD EPYC).", "pydefect, finite-size charge corrections, 8 runs: 2 to 3 s each on 4 vCPUs (AMD EPYC), summing to 19 s.", "Its runs, timed or not, include those on the perfect crystal, and the semilocal search for the defect's structures."]}}